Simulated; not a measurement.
{"property": "migration barrier of a dopant or an impurity", "host": "CdTe", "host_structure": "zinc-blende", "guest": "In", "defect": "interstitial In", "charge": 1, "unpaired_electrons": 0, "choice_of_charge": "A rough first look in r²SCAN tried the charges +3 and +1. This one was taken as the lowest of those over part of the gap. It needn't be the stable one at a given Fermi level.", "definition": "The highest point of the lowest path that was found on which the guest can travel without end in at least one direction, counted from the defect's lowest form (a form is a relaxed local minimum), at a fixed charge and spin. As for diffusion in equilibrium, the path needn't pass through that form, though a guest that starts there has to get out of it first. The guest may take a host atom's site while that atom stays beside it (within 3.3 Å for the lowest form, unless the path has a lower one, and about 4.7 Å on the way, or 0.3 Å more in the larger cell). It leaves out the energy to form the defect, and any trapping at others.", "method": "Plane-wave PAW DFT in our DFT code, on the host's r²SCAN lattice, with the supercell fixed and all atoms free. Forms were relaxed from many starts and joined by climbing-image elastic bands, in r²SCAN at 420 eV, in 64 sites with 2×2×2 k-points. The search then went on from its low forms and hops in 128 sites with one mean-value k-point. In all it took 49 relaxations and 24 bands in r²SCAN. r²SCAN's barrier is from single points on the deciding structures, at 520 eV with 2×2×2 k-points. HSE06's adds to each of those the change from r²SCAN to HSE06 in the 64-site cell, where both relaxed the forms and the bands. HSE06 had no search of its own. The barrier has no spin polarisation. Single points at 420 eV, with the searches' k-points, then tested the lowest form and the highest saddle against r²SCAN's triplet and, if that lay under 2.5 eV above, against a start with opposite spins. Warnings about magnetism can come from those. A charged cell has a uniform background, and no correction, which would nearly cancel in a barrier. There is no zero-point, thermal, spin–orbit or added dispersion term.", "known_errors": "Against measured barriers of interstitials, r²SCAN missed 13 in covalent semiconductors, mostly silicon, by 0.11 eV on average (at worst 0.75 too low); 5 of H, Li and He in TiO₂, SnO₂ and In₂O₃ by 0.42 eV on average (at worst 1.15 too low); and 10 loosely measured ones, most in nitrides, by 0.43 eV on average (at worst 1.15 too low). HSE06 did about as well. None was of a halogen or in HfO₂, ZrO₂ or Al₂O₃, and a measured barrier can include trapping or be along a harder direction. The search can miss a lower form or path. A second one, with other random starts and twice the effort, moved 3 of 97 barriers by over 0.1 eV. VASP, on the same structures, came within 0.02 eV of 18 r²SCAN barriers of closed-shell defects in hosts with a gap, on average, and 0.11 at worst.", "migration_barrier_eV": {"r2SCAN": 0.8, "HSE06": 0.81}, "r2SCAN_barrier_is_for_travel": "in all three dimensions", "directions": {"about": "These are r²SCAN's as relaxed, and those by extent count from form A. Directions and planes are in the conventional cell, and stand for their equivalents, which together may span more dimensions than one path does. All but the lowest had a lighter search, and so are upper bounds.", "r2SCAN_barriers_by_extent_of_travel_eV": {"in all three dimensions": 0.78}}, "path": {"about": "Structures and energies here are r²SCAN's as relaxed, before the final single points, and energies count from form A. A letter stands for all of a form's copies by symmetry, and a hop may be taken either way. Up to five of the lowest forms are listed, with those on the path. Other atoms than those named may lie well off their sites.", "forms": {"A": {"r2SCAN_energy_eV": 0.0, "is": "In between the sites. Nearest to the guest are 4 Cd at 3.05 to 3.06 Å and 6 Te at 3.32 to 3.34 Å."}, "B": {"r2SCAN_energy_eV": 0.38, "is": "In between the sites. Nearest to the guest are 4 Te at 3.03 to 3.05 Å and 6 Cd at 3.34 to 3.39 Å."}, "C": {"r2SCAN_energy_eV": 0.72, "is": "In 0.6 Å from a site of Cd, with a displaced Cd atom 2.7 Å from it. Nearest to the guest are 1 Cd at 2.74 Å and 4 Te at 2.95 to 3.04 Å."}, "D": {"r2SCAN_energy_eV": 0.8, "is": "In 0.3 Å from a site of Cd, with a displaced Cd atom 2.7 Å from it. Nearest to the guest are 1 Cd at 2.70 Å and 3 Te at 2.88 to 2.91 Å."}}, "hops": [{"hop": 1, "between": ["A", "B"], "largest_moves": "In by 2.9 Å", "r2SCAN_energies_along_it_eV": [0.0, 0.21, 0.54, 0.78, 0.74, 0.53, 0.38], "is_the_highest": true}], "a_sequence_of_hops_that_repeats": [1, 1], "at_the_highest_saddle": "Nearest to the guest are 1 Te at 2.82 Å, 1 Cd at 2.84 Å, 1 Te at 3.20 Å and 1 Cd at 3.25 Å."}, "r2SCAN_as_relaxed_by_sites_in_the_supercell_eV": {"64": 0.81, "128": 0.78, "64, for the larger cell's form and saddle": 0.81}, "structures": {"about": "The cells are the host's r²SCAN ones. The atoms are those within 4.5 Å of the guest, in Å from it, as r²SCAN relaxed them. The saddle needn't lie beside the lowest form.", "space_group": "F-43m (216)", "conventional_cell_ang": [[6.557, 0.0, 0.0], [0.0, 6.557, 0.0], [0.0, 0.0, 6.557]], "supercell_ang": [[0.0, 13.115, 13.115], [13.115, 0.0, 13.115], [13.115, 13.115, 0.0]], "lowest_form": ["In 0.00 0.00 0.00", "Cd -1.75 -1.77 -1.77", "Cd -1.75 1.77 1.77", "Cd 1.78 1.76 -1.76", "Cd 1.77 -1.76 1.76", "Te -3.32 0.00 0.00", "Te 0.01 3.33 0.01", "Te 0.01 -3.33 -0.01", "Te 0.01 0.00 3.33", "Te 0.01 0.00 -3.33", "Te 3.34 0.00 0.00"], "highest_saddle": ["In 0.00 0.00 0.00", "Te -1.62 0.15 2.30", "Cd 1.36 -2.41 -0.64", "Te -0.83 2.61 -1.67", "Cd -2.93 1.40 -0.01", "Te 2.87 -0.55 -2.09", "Cd 0.92 1.06 -3.44", "Cd 0.77 1.26 3.44", "Te 2.39 2.59 1.50", "Te -0.80 -3.80 -1.75", "Cd 4.19 1.06 -0.14", "Cd 0.80 4.36 -0.06", "Te -4.12 -0.53 -1.69"]}, "warnings_in_any_run_including_those_set_aside": {"cutoff_below_recommended": "The cutoff of 420 eV is below the recommended 500 eV.", "neb_end_point": "The last end point has a residual force of 0.0641 eV/Å, so the barrier from this end point is underestimated.", "lost_moment": "An atom or the cell lost its initial magnetic moment."}, "run_times": ["a first look at one charge, with several r²SCAN relaxations side by side, in our DFT code (65 atoms): 1,397 s on 16 vCPUs (AMD EPYC).", "a stretch of the search, which is many r²SCAN relaxations and elastic bands, in our DFT code, 5 runs (65 to 129 atoms): 2,938 to 6,979 s each on 16 vCPUs (AMD EPYC).", "r²SCAN single point, in our DFT code, 2 runs (65 atoms): 125 to 152 s each on 16 vCPUs (AMD EPYC).", "r²SCAN single point, at the higher cutoff and on the finer mesh, in our DFT code, 2 runs (129 atoms): 378 to 398 s each on 16 vCPUs (AMD EPYC).", "relaxations in r²SCAN and then in HSE06, in our DFT code (65 atoms): 725 s on 16 vCPUs (AMD EPYC).", "elastic bands in r²SCAN and then in HSE06, with their ends' relaxations, in our DFT code (65 atoms): 1,828 s on 32 vCPUs (AMD EPYC).", "HSE06 single point, in our DFT code (65 atoms): 806 s on 16 vCPUs (AMD EPYC).", "r²SCAN single points that test a closed shell against spin-polarised states, in our DFT code (129 atoms): 746 s on 16 vCPUs (AMD EPYC).", "r²SCAN and HSE06 single points that test a closed shell against spin-polarised states, in our DFT code, 2 runs (65 atoms): 3,871 to 4,631 s each on 16 vCPUs (AMD EPYC)."]}